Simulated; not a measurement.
{"formula": "ZnMn2O4", "space_group": "I4_1/amd", "property": "relaxed structure and ground state", "method": {"name": "r²SCANh", "program": "dft", "in_general": "The crystal is relaxed with density functional theory in a plane-wave PAW code, using r²SCANh, a hybrid of r²SCAN with a tenth of exact exchange, with spin. DFT starts from a learned potential's guess (PET-MAD or PET-OMat) where that lies near the starting structure, and from the starting structure too where the guess goes far. A few collinear magnetic orders are tried wherever a moment survives, and the relaxation keeps the starting symmetry unless such an order lowers it. All this is at 0 K, for perfectly ordered crystals, without zero-point energy, spin–orbit coupling, a Hubbard U or long-range dispersion forces. Here r²SCAN relaxes each crystal first and searches its magnetic orders. r²SCANh then relaxes it again on a coarser k-mesh, and its energy is corrected to the usual mesh by the change that r²SCAN shows between the two. That leaves an error of about 2 meV per atom in an insulator, and up to 20 in a metal. Where both functionals give a crystal no moments and a gap of over 0.15 eV, and r²SCAN shows that the coarser mesh displaces its structure, that is corrected in the same way."}, "values": {"volume_Å3_per_atom": 10.7, "density_g_per_cm3": 5.31, "formation_energy_eV_per_atom": -2.016, "band_gap_eV": 2.38, "least_direct_gap_eV": 2.46, "magnetic_order": "antiferromagnetic", "net_spin_moment_μB_per_formula_unit": 0.0, "largest_atomic_spin_moment_μB": 3.29}, "structure": {"origin_choice": 2, "cell": {"a": 5.692, "c": 9.243}, "sites": [["Zn", "4a", 0, 0.75, 0.125], ["Mn", "8d", 0, 0, 0.5], ["O", "16h", 0, 0.0246, 0.2545]], "relaxed_in": "r²SCANh", "starting_structure": "a measured one from the Crystallography Open Database", "before_relaxation": {"space_group": "I4_1/amd", "origin_choice": 2, "cell": {"a": 5.722, "c": 9.236}, "sites": [["Zn", "4a", 0, 0.75, 0.125], ["Mn", "8d", 0, 0, 0.5], ["O", "16h", 0, 0.023, 0.261]]}}, "measured": ["Measured at an unlisted temperature: a = 5.722 Å and c = 9.236 Å (Annales de Chimie, page 301, 1972; COD 9012842). The relaxed volume is 1.0% smaller. In the measured cell, the relaxed fractional coordinates put every atom within 0.07 Å of its measured place."], "notes_on_the_results": {"notes": ["Relaxed ZnMn₂O₄: space group I4_1/amd, 14 atoms in the primitive cell, 10.70 Å³ per atom, 5.31 g/cm³", "Neighbours: Zn has 4 O at 1.97 Å [ZnO₄ tetrahedron, angles 105 to 112°]. Mn has 6 O (4 at 1.92 and 2 at 2.27 Å) [MnO₆ octahedron, uneven bonds, angles 84 to 96°]. O has 3 Mn (2 at 1.92 and 1 at 2.27 Å) and 1 Zn at 1.97 Å. The shortest Mn–Mn distance is 2.85 Å, Zn–Mn 3.39 Å and Zn–Zn 3.67 Å.", "Formation energy: −2.016 eV per atom, from hcp Zn (space group P6_3/mmc), antiferromagnetic δ-Mn (space group Im-3m, not its usual form) and O₂ molecules.", "Magnetism: antiferromagnetic, with no net moment. Spins are opposed in all of the Mn–Mn pairs at 2.85 Å and in half at 3.06 Å. The spins form alternating (110) layers, 2.0 Å apart. The moments within atomic spheres, whose radii are about 0.4 of each atom's shortest bond and so grow with it, are Mn ±3.29, O ±0.05 μB. r²SCAN searched the magnetic orders from eight collinear starts, and its best with opposed spins was then relaxed in r²SCANh, as were parallel spins. In r²SCANh it lies 53 meV per Mn below them. In r²SCAN itself, the best order with opposed spins lies 68 meV per Mn below parallel spins.", "This order strains the crystal by up to 0.4%, which is averaged out in the structure above.", "r²SCAN had relaxed the crystal to 10.75 Å³ per atom.", "Band gap (r²SCANh): 2.38 eV, indirect, from a point near k = (0.35, 0.35, 0.47) to a point near k = (0.5, 0.5, 0.5). At their nearest, the two edges' k-points lie 0.23 Å⁻¹ apart. The least direct gap is 2.46 eV, at a point near k = (0.5, 0.5, 0.5). On this structure r²SCAN's gap is 1.25 eV, and its least direct gap is 1.32 eV. Here k is in the reciprocal axes of the conventional cell."]}, "run_times": {"this_calculation": ["r²SCAN single point, 14 runs (spin-polarised): from 10 s (14 atoms, 75 k-points, light settings) to 24 s (28 atoms, 36 k-points, light settings) on 4 vCPUs, summing to 3.6 min.", "r²SCAN single point, 4 runs (spin-polarised): from 8 s (28 atoms, 54 k-points, light settings) to 11 s (14 atoms, 245 k-points) on 16 vCPUs, summing to 39 s.", "r²SCAN relaxation, 2 runs (14 atoms, spin-polarised, 6 steps): 6 s (5×5×5 k-mesh) and 7 s (75 k-points) on 16 vCPUs.", "r²SCANh single point, 2 runs (14 atoms, 32 k-points, spin-polarised): 14 to 20 s each on 16 vCPUs (AMD EPYC).", "PBEsol+U single point, 4 runs (14 atoms, 16 k-points, spin-polarised): 6 to 8 s each on 4 vCPUs (Intel Xeon), summing to 27 s.", "PBEsol+U search for the lowest filling of the orbitals, 2 runs (14 atoms, 16 k-points, spin-polarised, light settings): 9 to 15 s each on 4 vCPUs (Intel Xeon).", "r²SCANh single point, 2 runs (14 atoms, 32 k-points, spin-polarised): 31 to 48 s each on 16 vCPUs (AMD EPYC).", "r²SCANh relaxation, 2 runs (14 atoms, 32 k-points, spin-polarised, 5 steps): 45 to 48 s each on 16 vCPUs (AMD EPYC).", "r²SCAN single point with band energies, 2 runs (14 atoms, 245 k-points, spin-polarised): 8 s (bands at 57 k-points) and 10 s (bands at 135 k-points) on 16 vCPUs (AMD EPYC).", "r²SCANh single point with band energies (14 atoms, 4×4×4 k-mesh, bands at 1 k-point, spin-polarised): 29 s on 16 vCPUs (AMD EPYC).", "Together these used 99 vCPU-minutes."]}}